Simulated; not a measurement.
{"formula": "La2Rh3PtGa4", "space_group": "P-4m2", "property": "Bader charges", "method": {"name": "r²SCAN, with Bader's analysis of the density", "program": "our DFT code", "known_error": "In our tests on over 100 crystals, our DFT code's and VASP's mean charges of an element differed by 0.01 e in the median, and by about 0.3 e at most, in perchlorates, where our DFT code's match a calculation with all the electrons."}, "notes": ["Sites are numbered by element in the order of the structure's list, and are given only where an element's atoms differ by 0.05 e or more.", "A Bader charge is not an oxidation state: in a salt it's usually smaller, and in an alloy it also counts how the atoms share the space.", "Our own script averages the atoms' charges, and gives any maximum of the density on a bond between two like atoms of a non-metal or metalloid to those atoms.", "Electrons between the atoms, as in an electride, count as an atom's unless the density has a maximum there.", "The values leave out spin–orbit coupling."], "values": {"mean_charges_e": {"La": 1.62, "Rh": -1.02, "Pt": -1.14, "Ga": 0.24}, "charges_of_unlike_sites_e": {"Rh1": -0.68, "Rh2": -1.19}, "mean_basin_volumes_Å3": {"La": 21.1, "Rh": 21.6, "Pt": 22.7, "Ga": 14.9}}, "structure": {"cell": {"a": 4.279, "c": 10.334}, "sites": [["La", "2g", 0, 0.5, 0.2487], ["Rh", "1a", 0, 0, 0], ["Rh", "2g", 0, 0.5, 0.6287], ["Pt", "1b", 0.5, 0.5, 0], ["Ga", "1c", 0.5, 0.5, 0.5], ["Ga", "1d", 0, 0, 0.5], ["Ga", "2g", 0, 0.5, 0.8718]], "relaxed_in": "r²SCAN", "starting_structure": "a calculated one from the Alexandria database"}, "ground_state": {"method": "r²SCAN", "program": "our DFT code", "energy_above_hull_meV_per_atom": 43, "magnetic_order": "none"}, "run_times": {"this_property": ["Our DFT code, r²SCAN single point with Bader charges (10 atoms, 486 k-points): 43 s on 4 vCPUs (AMD EPYC)."]}}